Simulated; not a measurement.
{"subject": "Segregation of Zr in place of Al to the Σ3 (112)[1-10] symmetric tilt boundary of NiAl (CsCl type)", "series": ["Guests in place of Al at the Σ3 (112)[1-10] symmetric tilt boundary of NiAl (CsCl type), in which the guest changes", "Zr in place of Al at the grain boundaries of NiAl (CsCl type), in which the boundary changes"], "method": "Plane-wave PAW r²SCAN, at a cutoff of 480 eV, with no spin–orbit coupling, zero-point energy or entropy. The periodic cell has 176 sites and one guest for every 0.80 nm² of the boundary, 9.5 Å from its images. Its size is fixed, and its second boundary, whose atoms are held, is 13.0 Å away. The learned potential PET-MAD proposed forms at the boundary from 33 starts. r²SCAN relaxed 4 of those forms, mostly the likeliest to be lowest. The perfect crystal, in a cell of 128 sites, was searched likewise. Throughout, the perfect crystal included, the guest replaces one Al atom. It may prefer another sort of site, which isn't compared here. A guest beside a vacancy wasn't tried, and a large one may lie lower there. Relaxations ran to 0.015 eV/Å, looser than the program's default, on 5 k-points with a Gaussian smearing of 0.25 eV. Each energy is a single point on 29 k-points, at a smearing of 0.15 eV, with a search for lower electronic states, extrapolated to no smearing. In those the program solves a few k-points and interpolates to the rest, which isn't its default, and the search's trials take a coarser mesh. The other cells' meshes are about as dense. The other methods are such single points on r²SCAN's lowest structures, scaled to their own volume of NiAl: PBEsol (360 eV, lengths × 0.9993) and RPBE (360 eV, lengths × 1.0186). Neighbours are an element's atoms up to 1.25 times as far as its nearest. A Bader charge is left out where the program warned that the basins are ill-defined. A segregation energy is a form's energy less that of the guest's lowest form in the perfect crystal, so a negative one means that the boundary binds it. Whether the guest would dissolve or precipitate isn't tested.", "known_errors": "In our tests on 6 cases in conducting compounds, twice the area moved the lowest segregation energy by 0.03 eV on average (3% of the mean size, and at most 0.05 eV), and the change in the work of separation by 0.02 eV on average (2% of the mean size, and at most 0.03 eV). Harder searches on other potentials found a form over 0.05 eV lower, in the bulk or at the boundary, in 1 of 20 random cases, and on the faces in 1 of 20. The wider cells were of NiAl, RuAl and TiN, the searches were in those, ZrN and TaN, and neither had a silicide or an antisite.", "lab_check": "Too few measurements could be compared to pass or fail our segregation energies in conducting compounds. Against the only one, a loosely measured free energy in NiAl, r²SCAN bound the guest too strongly, by 438% of the measured size.", "clean_boundary": {"method": "r²SCAN", "crystal": "CsCl type", "sigma": 3, "disorientation_deg": 60.0, "energy_J_m2": 0.427, "excess_volume_A": 0.12, "work_of_separation_J_m2": 3.9, "roomiest_hole_radius_A": 1.81, "roomiest_hole_radius_in_the_bulk_A": 1.6, "repeat_in_coincidence_cells": 1, "found_by": "A search of 1,011 trials on interatomic potentials, ranked by the learned PET-MAD, varied the grains' slide, the boundary's number of atoms and its repeat, at the crystal's composition. r²SCAN relaxed the lowest candidates, and this is the lowest of those that ended soundly, or the simplest that ties with it."}, "in_the_perfect_crystal": [{"form": "in place of Al", "r²SCAN": {"site_without_the_guest": {"neighbours": "8 Ni at a mean 2.48 Å and 6 Al at a mean 2.86 Å", "Voronoi_volume_A3": 11.7}, "guest_to_neighbours_A": {"Ni": [2.56, 2.56, 2.56, 2.56, 2.56, 2.56, 2.56, 2.56], "Al": [2.92, 2.92, 2.92, 2.92, 2.92, 2.92]}, "guest_Voronoi_volume_A3": 12.8, "largest_move_of_the_host_A": 0.08, "guest_Bader_charge_e": 1.47}}], "at_the_boundary": [{"form": "in place of Al, 1.3 Å from the plane", "such_places_per_nm2": 9.96, "r²SCAN": {"site_without_the_guest": {"neighbours": "7 Ni at a mean 2.48 Å and 6 Al at a mean 2.82 Å", "Voronoi_volume_A3": 12.1}, "guest_to_neighbours_A": {"Ni": [2.54, 2.57, 2.57, 2.58, 2.59, 2.6, 2.6], "Al": [2.67, 2.92, 2.92, 2.94, 2.94, 2.97]}, "guest_Voronoi_volume_A3": 13.4, "largest_move_of_the_host_A": 0.22, "segregation_energy_eV": -0.18}}, {"form": "in place of Al, on the plane (the roomiest site)", "such_places_per_nm2": 4.98, "r²SCAN": {"site_without_the_guest": {"neighbours": "8 Ni at a mean 2.51 Å and 6 Al at a mean 2.91 Å", "Voronoi_volume_A3": 12.3}, "guest_to_neighbours_A": {"Ni": [2.53, 2.55, 2.59, 2.59, 2.59, 2.6, 2.61, 2.61], "Al": [2.95, 2.95, 2.96, 2.96, 2.96, 2.96]}, "guest_Voronoi_volume_A3": 13.3, "largest_move_of_the_host_A": 0.12, "guest_Bader_charge_e": 1.5, "segregation_energy_eV": -0.17}}, {"form": "in place of Al, 2.4 Å from the plane (the tightest site)", "such_places_per_nm2": 9.96, "r²SCAN": {"site_without_the_guest": {"neighbours": "8 Ni at a mean 2.48 Å and 6 Al at a mean 2.86 Å", "Voronoi_volume_A3": 11.7}, "guest_to_neighbours_A": {"Ni": [2.52, 2.52, 2.54, 2.56, 2.58, 2.58, 2.58, 2.59], "Al": [2.89, 2.89, 2.92, 2.92, 2.94, 2.95]}, "guest_Voronoi_volume_A3": 12.8, "largest_move_of_the_host_A": 0.1, "guest_Bader_charge_e": 1.47, "segregation_energy_eV": -0.06}}, {"form": "in place of Al, 3.6 Å from the plane", "such_places_per_nm2": 9.96, "r²SCAN": {"site_without_the_guest": {"neighbours": "8 Ni at a mean 2.48 Å and 6 Al at a mean 2.86 Å", "Voronoi_volume_A3": 11.7}, "guest_to_neighbours_A": {"Ni": [2.53, 2.54, 2.56, 2.56, 2.56, 2.56, 2.57, 2.57], "Al": [2.88, 2.91, 2.91, 2.92, 2.92, 2.93]}, "guest_Voronoi_volume_A3": 12.8, "largest_move_of_the_host_A": 0.1, "segregation_energy_eV": 0.05}}], "lowest_form": {"segregation_energy_eV": {"r²SCAN": -0.18, "PBEsol": -0.14, "RPBE": -0.14}, "agreement": "The methods agree on the sign. In r²SCAN, PBEsol and RPBE the boundary binds the guest. They span 0.04 eV, or 22% of the largest."}, "cohesion": {"method": "The cell is parted at a weak cut, though not the weakest, by 13 Å of vacuum, with a dipole correction, and relaxed. The change in the work of separation is the guest's energy on the faces less that in its lowest form at the boundary (Rice and Wang's measure), so a positive one strengthens it and a negative one embrittles it. This is ideal brittle parting, with no plasticity, and it matters only as far as the guest gathers there. r²SCAN relaxed 3 of the potential's forms on the faces.", "lab_check": "Too few measurements could be compared to pass or fail our changes to cohesion in conducting compounds. r²SCAN had the right sign for 0 of 2 guests that mechanical tests find to strengthen NiAl's boundaries, or for 2 of 2 with the guest left where the cut finds it. No other compound was checked.", "with_the_guest_in_its_lowest_form_on_or_just_under_either_face": {"form": "in place of Al, 0.7 Å beneath the outermost plane of a face that ends in Al and Ni, though open to the vacuum", "r²SCAN": {"site_without_the_guest": {"neighbours": "7 Ni at a mean 2.48 Å and 5 Al at a mean 2.88 Å"}, "guest_off_that_site_A": 0.31, "guest_to_neighbours_A": {"Ni": [2.5, 2.5, 2.55, 2.59, 2.74, 2.74, 2.79], "Al": [2.87, 2.87, 3.04, 3.04, 3.22]}, "largest_move_of_the_host_A": 0.26, "guest_Bader_charge_e": 1.48, "change_in_work_function_eV": 0.12, "segregation_energy_eV": -0.85}, "change_in_work_of_separation_eV_per_guest": {"r²SCAN": -0.67, "PBEsol": -0.57, "RPBE": -0.51}, "at_this_coverage": {"r²SCAN": {"J_m2": -0.13, "percent_of_the_clean_work": -3.4}}, "agreement": "The methods agree on the sign. In r²SCAN, PBEsol and RPBE it lowers the work of this parting, which may not be the easiest. They span 0.16 eV, or 24% of the largest."}, "with_the_guest_left_where_that_cut_finds_it": "the same form"}, "structure": {"about": "The lowest form at the boundary, relaxed in r²SCAN, in Å, from the guest outwards. The boundary is normal to z.", "cell": [[8.1, 4.96, 0.0], [-8.1, 4.96, 0.0], [0.0, 0.0, 25.951]], "atoms": "Zr 0.00 0.00 0.00; Ni 0.00 -2.53 -0.19; Ni -2.07 0.88 -1.24; Ni 2.07 0.89 -1.24; Ni 0.00 -0.82 -2.45; Ni 0.00 2.59 -0.13; Ni 2.14 -0.81 1.23; Ni -2.15 -0.81 1.23; Al 0.00 0.06 2.67; Al -2.05 -1.64 -1.27; Al 2.05 -1.64 -1.27; Al 2.08 1.71 1.17; Al -2.08 1.71 1.17; Al 0.00 1.70 -2.44; Ni 0.00 -2.33 2.36; Ni 0.00 2.50 2.37; Al 2.01 -3.26 1.14; Al -2.01 -3.26 1.14; Al 4.06 0.03 -0.16; Al -4.06 0.03 -0.16; Al -2.03 3.33 -1.25; Al 2.03 3.34 -1.25; Al 0.00 -3.28 -2.46; Al -2.03 0.03 -3.59; Al 2.03 0.03 -3.59; Ni 2.08 0.91 3.53; Ni -2.08 0.91 3.53; Al 2.02 -1.60 3.58; Al -2.02 -1.60 3.58; Ni -4.05 -2.41 -0.12; Ni 4.05 -2.41 -0.12; Al 4.09 0.08 2.47; Al -4.09 0.08 2.47; Ni 4.07 -0.79 -2.45; Ni -4.07 -0.79 -2.45; Ni 0.00 4.15 -2.45; Ni 2.03 -2.45 -3.62; Ni -2.03 -2.45 -3.62; Ni 0.00 0.85 -4.76; Ni 2.03 2.51 -3.61; Ni -2.03 2.51 -3.61; Ni 0.00 -0.82 4.84; Al 0.00 -4.94 -0.17; Al -4.07 1.70 -2.44; Al 4.07 1.70 -2.44; Al 0.00 1.72 4.75; Al 0.00 -1.62 -4.79; Al 2.01 3.36 3.54; Al -2.02 3.36 3.54; Ni 4.04 -2.38 2.43; Ni -4.04 -2.38 2.43; Al 0.00 -4.91 2.44; Al 0.00 -3.25 4.71; Al 0.00 3.33 -4.78; Ni 6.08 -0.78 1.14; Ni -6.08 -0.78 1.14; Al 2.03 0.06 5.90; Al -2.03 0.06 5.90; Ni 6.07 0.85 -1.22; Ni -6.07 0.85 -1.23; Ni 4.05 -0.78 4.74; Ni -4.05 -0.78 4.74; Ni 0.00 -4.12 -4.77; Ni 0.00 4.17 4.73; Ni 4.05 0.85 -4.76; Ni -4.05 0.85 -4.76; Ni -2.03 -0.77 -5.96; Ni 2.03 -0.77 -5.96; Al 4.05 -1.62 -4.78; Al -4.05 -1.62 -4.78; Al 4.07 1.72 4.73; Al -4.07 1.72 4.73; Al 2.02 1.70 -5.93; Al -2.02 1.70 -5.93; Ni -2.01 -2.44 5.92; Ni 2.01 -2.44 5.92; Ni -2.03 2.54 5.90; Ni 2.03 2.54 5.90; Al 6.08 0.03 -3.60; Al -6.08 0.03 -3.60; Al 2.02 -3.26 -5.94; Al -2.03 -3.26 -5.94; Ni 6.10 0.90 3.51; Ni -6.10 0.90 3.51; Al 0.00 0.04 -7.11; Ni 0.00 0.86 7.06; Al 0.00 -1.62 7.11; Ni 0.00 -2.44 -7.11; Ni 0.00 2.52 -7.11; Al 0.00 3.35 7.07; Ni 0.00 -4.09 7.06; Ni 4.06 0.87 7.04; Ni -4.06 0.87 7.04; Al 4.05 0.04 -7.11; Al -4.05 0.04 -7.11; Al 4.05 -1.60 7.07; Al -4.05 -1.60 7.07; Al 6.08 0.05 5.88; Al -6.08 0.05 5.88; Ni 4.05 -2.43 -7.11; Ni -4.05 -2.43 -7.10; Ni 2.03 -0.76 8.26; Ni -2.03 -0.76 8.26; Ni 2.03 0.88 -8.25; Ni -2.03 0.88 -8.25; Ni 6.08 -0.77 -5.96; Ni -6.08 -0.77 -5.96; Al 2.03 1.71 8.22; Al -2.03 1.71 8.22; Al 0.00 -4.92 -7.12; Al 2.02 -1.62 -8.27; Al -2.03 -1.62 -8.27; Al 2.02 -3.25 8.23; Al -2.03 -3.25 8.23; Al 2.02 3.34 -8.28; Al -2.02 3.34 -8.28; Al 0.00 0.05 9.41; Ni 0.00 -0.80 -9.48; Al 0.00 1.69 -9.45; Ni 0.00 2.53 9.39; Ni 0.00 -2.43 9.42; Al 0.00 -3.27 -9.45; Al 4.05 0.05 9.41; Al -4.05 0.05 9.41; Ni 6.08 -0.76 8.25; Ni -6.08 -0.76 8.25; Ni 6.07 0.88 -8.25; Ni -6.07 0.88 -8.25; Ni 4.05 -0.80 -9.48; Ni -4.05 -0.80 -9.48; Ni 0.00 4.15 -9.48; Al 4.05 1.69 -9.45; Al -4.05 1.69 -9.45; Ni -4.05 -2.42 9.40; Ni 4.05 -2.42 9.40; Al 0.00 -4.92 9.41; Al 2.02 0.03 -10.52; Al -2.02 0.03 -10.52; Ni 2.03 0.88 10.55; Ni -2.03 0.88 10.55; Al 2.03 -1.62 10.57; Al -2.03 -1.62 10.57; Ni 2.02 2.48 -10.57; Ni -2.02 2.48 -10.57; Ni 2.02 -2.48 -10.57; Ni -2.03 -2.48 -10.57; Al -2.02 3.34 10.57; Al 2.02 3.34 10.57; Ni 0.00 -0.80 11.77; Ni 0.00 0.87 -11.83; Al 0.00 1.69 11.74; Al 0.00 -1.61 -11.83; Al 6.07 0.03 -10.52; Al -6.08 0.03 -10.52; Al 0.00 -3.27 11.75; Ni 6.08 0.88 10.55; Ni -6.08 0.88 10.55; Al 0.00 3.35 -11.83; Ni 4.05 -0.80 11.77; Ni -4.05 -0.80 11.77; Ni 0.00 4.16 11.77; Ni 0.00 -4.09 -11.83; Ni 4.05 0.87 -11.83; Ni -4.05 0.87 -11.83; Al 4.05 1.69 11.74; Al -4.05 1.69 11.74; Al 4.05 -1.61 -11.83; Al -4.05 -1.62 -11.83; Al 2.02 0.03 12.82; Al -2.02 0.03 12.82; Ni 2.02 2.48 12.86; Ni -2.02 2.48 12.86; Ni 2.02 -2.48 12.86; Ni -2.03 -2.48 12.86; Al 6.07 0.03 12.82; Al -6.08 0.03 12.82"}, "run_times": ["relaxations with the learned potential PET-MAD, which propose the guest's sites, 3 runs (128 to 176 atoms): 38 to 86 s each on 16 vCPUs (AMD EPYC, Intel Xeon).", "r²SCAN relaxation, 9 runs (128 to 176 atoms): 86 to 403 s each on 8 vCPUs (AMD EPYC).", "r²SCAN single point, with a search for lower electronic states, in the DFT code, 4 runs (128 to 176 atoms): 30 to 74 s each on one H200.", "r²SCAN single point, with a search for lower electronic states, in the DFT code, 5 runs (128 to 176 atoms): 217 to 631 s each on 16 vCPUs (AMD EPYC).", "PBEsol stresses of the perfect crystal, for its lattice, in the DFT code (2 atoms): 5 s on 16 vCPUs (AMD EPYC).", "PBEsol single point, with a search for lower electronic states, in the DFT code, 5 runs (128 to 176 atoms): 56 to 456 s each on 16 vCPUs (AMD EPYC).", "RPBE stresses of the perfect crystal, for its lattice, in the DFT code (2 atoms): 7 s on 16 vCPUs (AMD EPYC).", "RPBE single point, with a search for lower electronic states, in the DFT code, 5 runs (128 to 176 atoms): 63 to 394 s each on 16 vCPUs (AMD EPYC).", "r²SCAN relaxation, 4 runs (176 atoms): 144 to 182 s each on 16 vCPUs (AMD EPYC).", "r²SCAN single point, with a search for lower electronic states, in the DFT code, in which at least one calculation stopped for want of memory, 2 runs (176 atoms): 826 to 882 s each on 16 vCPUs (AMD EPYC).", "r²SCAN single point, with a search for lower electronic states, in the DFT code (176 atoms): 72 s on one H100.", "PBEsol single point, with a search for lower electronic states, in the DFT code (176 atoms): 31 s on one H200.", "RPBE single point, with a search for lower electronic states, in the DFT code (176 atoms): 27 s on one H200."]}